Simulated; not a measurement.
{"formula": "La4PdIn12", "space_group": "Im-3m", "property": "Bader charges", "method": {"name": "r²SCAN, with Bader's analysis of the density", "program": "our DFT code", "known_error": "In our tests on over 100 crystals, our DFT code's and VASP's mean charges of an element differed by 0.01 e in the median, and by about 0.3 e at most, in perchlorates, where our DFT code's match a calculation with all the electrons."}, "notes": ["Sites are numbered by element in the order of the structure's list, and are given only where an element's atoms differ by 0.05 e or more.", "A Bader charge is not an oxidation state: in a salt it's usually smaller, and in an alloy it also counts how the atoms share the space.", "Our own script averages the atoms' charges, and gives any maximum of the density on a bond between two like atoms of a non-metal or metalloid to those atoms.", "Electrons between the atoms, as in an electride, count as an atom's unless the density has a maximum there."], "values": {"mean_charges_e": {"La": 1.28, "Pd": -0.8, "In": -0.36}, "charges_of_unlike_sites_e": {"In1": -0.42, "In2": -0.3}, "mean_basin_volumes_Å3": {"La": 24.3, "Pd": 22.8, "In": 26.8}}, "structure": {"cell": {"a": 9.597}, "sites": [["La", "8c", 0.25, 0.25, 0.25], ["Pd", "2a", 0, 0, 0], ["In", "12d", 0.25, 0, 0.5], ["In", "12e", 0.285, 0, 0]], "relaxed_in": "r²SCAN", "starting_structure": "a calculated one from the Alexandria database"}, "ground_state": {"method": "r²SCAN", "program": "our DFT code", "energy_above_hull_meV_per_atom": 0, "magnetic_order": "none"}, "run_times": {"this_property": ["Our DFT code, r²SCAN single point with Bader charges (17 atoms, 6×6×6 k-mesh): 44 s on 4 vCPUs (AMD EPYC)."]}}